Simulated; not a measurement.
{"formula": "Tm2Cu(SO4)2(TeO3)2", "space_group": "P-1", "property": "infrared spectrum", "method": {"name": "r²SCAN, from the harmonic vibrations at Γ and the Born charges, with those charges from Berry phases, and with the electronic permittivity in HSE06", "program": "our DFT code", "known_error": "In our tests of r²SCAN on 200 measured infrared and Raman lines of 41 crystals, half of the frequencies were within 1.6% and nine in ten within 7%, soft ones worst, but no intensity was compared with a measurement; none of those tests used our PAW files with 4f in the core or was on a magnet."}, "notes": ["In our tests HSE06's electronic permittivity was 5% below the measured one in MnO, and 7 to 25% below PBEsol+U's in four oxides.", "By symmetry, the optical modes are 30Ag, seen in Raman spectra alone; and 30Au, seen in infrared spectra alone.", "Only a few kinds of bond are examined in naming a mode's motion, so it may also stretch others.", "The lines are at their harmonic, transverse frequencies. Stability away from Γ wasn't calculated. Intensities are areas, averaged over directions and for a mole of the formula as it's written. A relative one has the largest as 100, and is null where symmetry forbids the line. Only the main shares of the kinetic energy are given.", "The values leave out spin–orbit coupling.", "The remaining notes are on the crystal's structure and ground state.", "Tm is calculated as trivalent, with its 4f electrons held in the core, so their moment and levels are left out. Its PAW file is pslibrary's, regenerated with an added f projector that was set by agreement with VASP.", "Tm's empty 4f level may really lie below the conduction band, and narrow the gap.", "The ground state's values with spin–orbit coupling are our DFT code's without it, plus the changes that VASP finds in r²SCAN, since our DFT code can't add it with our PAW files that hold 4f electrons in the core.", "r²SCAN can choose the wrong magnetic order, or give one to a crystal that really has none."], "caution": "Some of these results are doubtful; see the notes after them.", "structure": {"cell": {"a": 5.127, "b": 7.77, "c": 8.042, "alpha": 62.46, "beta": 74, "gamma": 85.08}, "sites": [["Tm", "2i", 0.0657, 0.251, 0.5212], ["Cu", "1a", 0, 0, 0], ["Te", "2i", 0.4934, 0.7253, 0.1554], ["S", "2i", 0.2586, 0.7471, 0.7483], ["O", "2i", 0.1441, 0.7423, 0.9379], ["O", "2i", 0.1476, 0.585, 0.7354], ["O", "2i", 0.1763, 0.9237, 0.5915], ["O", "2i", 0.2491, 0.5575, 0.3911], ["O", "2i", 0.2513, 0.9273, 0.16], ["O", "2i", 0.2708, 0.1879, 0.7518], ["O", "2i", 0.4433, 0.2607, 0.2898]], "relaxed_in": "r²SCAN", "starting_structure": "a measured one from the Crystallography Open Database"}, "values": {"infrared_active_lines": 30, "strongest_line_cm-1": 1186, "its_intensity_km_per_mol": 2358, "total_intensity_km_per_mol": 14428, "highest_polar_longitudinal_frequency_cm-1": 1252, "lines": [{"frequency_cm-1": 76, "symmetry": "Ag", "relative_intensity": null, "raman_active": true, "kinetic_energy": "O 45%, Tm 38%"}, {"frequency_cm-1": 92, "symmetry": "Ag", "relative_intensity": null, "raman_active": true, "kinetic_energy": "Tm 52%, Te 34%"}, {"frequency_cm-1": 95, "symmetry": "Au", "relative_intensity": 1, "raman_active": false, "kinetic_energy": "Tm 27%, O 26%, Te 21%"}, {"frequency_cm-1": 102, "symmetry": "Au", "relative_intensity": 0, "raman_active": false, "kinetic_energy": "O 33%, Te 32%"}, {"frequency_cm-1": 106, "symmetry": "Ag", "relative_intensity": null, "raman_active": true, "kinetic_energy": "Te 47%, Tm 36%, O 17%"}, {"frequency_cm-1": 118, "symmetry": "Ag", "relative_intensity": null, "raman_active": true, "kinetic_energy": "O 55%, Tm 32%"}, {"frequency_cm-1": 125, "symmetry": "Au", "relative_intensity": 7, "raman_active": false, "kinetic_energy": "O 34%, Tm 26%, Te 15%"}, {"frequency_cm-1": 130, "symmetry": "Ag", "relative_intensity": null, "raman_active": true, "kinetic_energy": "Tm 33%, Te 30%, O 28%"}, {"frequency_cm-1": 137, "symmetry": "Au", "relative_intensity": 8, "raman_active": false, "kinetic_energy": "O 35%, Cu 27%, Tm 26%"}, {"frequency_cm-1": 139, "symmetry": "Ag", "relative_intensity": null, "raman_active": true, "kinetic_energy": "O 73%"}, {"frequency_cm-1": 152, "symmetry": "Ag", "relative_intensity": null, "raman_active": true, "kinetic_energy": "O 54%, Tm 19%"}, {"frequency_cm-1": 157, "symmetry": "Au", "relative_intensity": 12, "raman_active": false, "kinetic_energy": "O 67%, Tm 20%"}, {"frequency_cm-1": 165, "symmetry": "Au", "relative_intensity": 8, "raman_active": false, "kinetic_energy": "Cu 33%, Te 28%, O 19%"}, {"frequency_cm-1": 168, "symmetry": "Ag", "relative_intensity": null, "raman_active": true, "kinetic_energy": "Te 40%, O 27%, Tm 26%"}, {"frequency_cm-1": 173, "symmetry": "Ag", "relative_intensity": null, "raman_active": true, "kinetic_energy": "O 40%, Te 29%, Tm 24%"}, {"frequency_cm-1": 180, "symmetry": "Au", "relative_intensity": 6, "raman_active": false, "kinetic_energy": "O 48%, Cu 30%"}, {"frequency_cm-1": 188, "symmetry": "Au", "relative_intensity": 7, "raman_active": false, "kinetic_energy": "O 35%, Te 22%, Cu 20%"}, {"frequency_cm-1": 191, "symmetry": "Ag", "relative_intensity": null, "raman_active": true, "kinetic_energy": "O 83%", "motion": "turns SO₄ groups"}, {"frequency_cm-1": 194, "symmetry": "Au", "relative_intensity": 3, "raman_active": false, "kinetic_energy": "O 72%", "motion": "turns SO₄ groups"}, {"frequency_cm-1": 199, "symmetry": "Ag", "relative_intensity": null, "raman_active": true, "kinetic_energy": "O 59%, S 18%", "motion": "shifts SO₄ groups"}, {"frequency_cm-1": 209, "symmetry": "Au", "relative_intensity": 7, "raman_active": false, "kinetic_energy": "O 58%, Te 17%"}, {"frequency_cm-1": 213, "symmetry": "Au", "relative_intensity": 12, "raman_active": false, "kinetic_energy": "O 78%", "motion": "turns SO₄ groups"}, {"frequency_cm-1": 215, "symmetry": "Ag", "relative_intensity": null, "raman_active": true, "kinetic_energy": "O 73%, S 18%"}, {"frequency_cm-1": 226, "symmetry": "Au", "relative_intensity": 6, "raman_active": false, "kinetic_energy": "O 64%, Cu 21%"}, {"frequency_cm-1": 232, "symmetry": "Ag", "relative_intensity": null, "raman_active": true, "kinetic_energy": "O 91%"}, {"frequency_cm-1": 257, "symmetry": "Au", "relative_intensity": 6, "raman_active": false, "kinetic_energy": "O 90%"}, {"frequency_cm-1": 273, "symmetry": "Ag", "relative_intensity": null, "raman_active": true, "kinetic_energy": "O 85%"}, {"frequency_cm-1": 285, "symmetry": "Au", "relative_intensity": 17, "raman_active": false, "kinetic_energy": "O 62%, Cu 30%"}, {"frequency_cm-1": 319, "symmetry": "Au", "relative_intensity": 19, "raman_active": false, "kinetic_energy": "O 70%, Cu 20%"}, {"frequency_cm-1": 332, "symmetry": "Ag", "relative_intensity": null, "raman_active": true, "kinetic_energy": "O 96%"}, {"frequency_cm-1": 371, "symmetry": "Ag", "relative_intensity": null, "raman_active": true, "kinetic_energy": "O 92%"}, {"frequency_cm-1": 393, "symmetry": "Au", "relative_intensity": 8, "raman_active": false, "kinetic_energy": "O 91%", "motion": "stretches Cu–O"}, {"frequency_cm-1": 398, "symmetry": "Au", "relative_intensity": 1, "raman_active": false, "kinetic_energy": "O 98%", "motion": "bends SO₄ groups"}, {"frequency_cm-1": 431, "symmetry": "Ag", "relative_intensity": null, "raman_active": true, "kinetic_energy": "O 99%", "motion": "bends SO₄ groups"}, {"frequency_cm-1": 439, "symmetry": "Ag", "relative_intensity": null, "raman_active": true, "kinetic_energy": "O 97%"}, {"frequency_cm-1": 448, "symmetry": "Au", "relative_intensity": 21, "raman_active": false, "kinetic_energy": "O 92%"}, {"frequency_cm-1": 463, "symmetry": "Ag", "relative_intensity": null, "raman_active": true, "kinetic_energy": "O 93%"}, {"frequency_cm-1": 492, "symmetry": "Au", "relative_intensity": 6, "raman_active": false, "kinetic_energy": "O 97%", "motion": "bends SO₄ groups"}, {"frequency_cm-1": 498, "symmetry": "Ag", "relative_intensity": null, "raman_active": true, "kinetic_energy": "O 99%", "motion": "bends SO₄ groups"}, {"frequency_cm-1": 499, "symmetry": "Au", "relative_intensity": 23, "raman_active": false, "kinetic_energy": "O 81%"}, {"frequency_cm-1": 577, "symmetry": "Au", "relative_intensity": 6, "raman_active": false, "kinetic_energy": "O 76%, S 24%", "motion": "bends SO₄ groups"}, {"frequency_cm-1": 592, "symmetry": "Ag", "relative_intensity": null, "raman_active": true, "kinetic_energy": "O 76%, S 23%", "motion": "bends SO₄ groups"}, {"frequency_cm-1": 598, "symmetry": "Au", "relative_intensity": 19, "raman_active": false, "kinetic_energy": "O 79%, S 20%", "motion": "bends SO₄ groups"}, {"frequency_cm-1": 599, "symmetry": "Ag", "relative_intensity": null, "raman_active": true, "kinetic_energy": "O 79%, S 21%", "motion": "bends SO₄ groups"}, {"frequency_cm-1": 614, "symmetry": "Au", "relative_intensity": 63, "raman_active": false, "kinetic_energy": "O 91%", "motion": "stretches Te–O"}, {"frequency_cm-1": 626, "symmetry": "Ag", "relative_intensity": null, "raman_active": true, "kinetic_energy": "O 93%", "motion": "stretches Te–O"}, {"frequency_cm-1": 661, "symmetry": "Au", "relative_intensity": 29, "raman_active": false, "kinetic_energy": "O 76%, S 22%", "motion": "bends SO₄ groups"}, {"frequency_cm-1": 662, "symmetry": "Ag", "relative_intensity": null, "raman_active": true, "kinetic_energy": "O 76%, S 24%", "motion": "bends SO₄ groups"}, {"frequency_cm-1": 694, "symmetry": "Au", "relative_intensity": 45, "raman_active": false, "kinetic_energy": "O 90%", "motion": "stretches Te–O"}, {"frequency_cm-1": 707, "symmetry": "Ag", "relative_intensity": null, "raman_active": true, "kinetic_energy": "O 92%", "motion": "stretches Te–O"}, {"frequency_cm-1": 752, "symmetry": "Au", "relative_intensity": 21, "raman_active": false, "kinetic_energy": "O 94%", "motion": "stretches Te–O"}, {"frequency_cm-1": 772, "symmetry": "Ag", "relative_intensity": null, "raman_active": true, "kinetic_energy": "O 94%", "motion": "stretches Te–O"}, {"frequency_cm-1": 996, "symmetry": "Au", "relative_intensity": 12, "raman_active": false, "kinetic_energy": "O 95%", "motion": "stretches S–O"}, {"frequency_cm-1": 1012, "symmetry": "Ag", "relative_intensity": null, "raman_active": true, "kinetic_energy": "O 99%", "motion": "stretches S–O symmetrically"}, {"frequency_cm-1": 1056, "symmetry": "Au", "relative_intensity": 59, "raman_active": false, "kinetic_energy": "O 62%, S 38%", "motion": "stretches S–O antisymmetrically"}, {"frequency_cm-1": 1089, "symmetry": "Ag", "relative_intensity": null, "raman_active": true, "kinetic_energy": "O 59%, S 41%", "motion": "stretches S–O antisymmetrically"}, {"frequency_cm-1": 1115, "symmetry": "Ag", "relative_intensity": null, "raman_active": true, "kinetic_energy": "O 58%, S 42%", "motion": "stretches S–O antisymmetrically"}, {"frequency_cm-1": 1125, "symmetry": "Au", "relative_intensity": 80, "raman_active": false, "kinetic_energy": "O 58%, S 42%", "motion": "stretches S–O antisymmetrically"}, {"frequency_cm-1": 1178, "symmetry": "Ag", "relative_intensity": null, "raman_active": true, "kinetic_energy": "O 56%, S 44%", "motion": "stretches S–O antisymmetrically"}, {"frequency_cm-1": 1186, "symmetry": "Au", "relative_intensity": 100, "raman_active": false, "kinetic_energy": "O 55%, S 44%", "motion": "stretches S–O antisymmetrically"}]}, "ground_state": {"method": "r²SCAN", "program": "our DFT code", "energy_above_hull_meV_per_atom": 0, "magnetic_order_without_4f_moments": "antiferromagnetic"}, "notes_on_the_results": {"notes": ["The second strongest line, at 1125 cm⁻¹, is 80% as strong as the strongest, so a small error could make them change places.", "The Born charges, as means over directions and each element's atoms, are 4.13 for Tm, 1.98 for Cu, 3.78 for Te, 3.81 for S and −1.81 for O. A line's dipole needn't follow from the mean Born charges, since their principal values run from 1.54 to 2.38 for Cu, from 2.60 to 4.49 for Te and from −3.34 to −0.91 for O.", "The remaining notes are on the crystal's structure and ground state.", "Without a U, the gap in r²SCAN of a compound with moments on an open d shell can be several times too narrow."]}, "run_times": {"this_property": ["Our DFT code, r²SCAN finite-difference Γ-point phonons with their ground state (42 atoms, 36 k-points, spin-polarised): 4.1 h on 16 vCPUs (Intel Xeon).", "Our DFT code, r²SCAN single point with Berry-phase polarisation, 64 runs (42 atoms, 48 k-points, spin-polarised): 46 s to 2.6 min each on 16 vCPUs, summing to 82 min.", "Our DFT code, HSE06 single point (42 atoms, 12 k-points, spin-polarised): 14 min on 16 vCPUs (Intel Xeon).", "Our DFT code, HSE06 DFPT permittivity and Born charges with their ground state (42 atoms, 12 k-points, spin-polarised): 38 min on 32 vCPUs (AMD EPYC).", "Together these used 111 vCPU-hours."]}}